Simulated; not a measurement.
{"material": "amorphous Si₆₄B₃₆ oxynitride with 64% N", "nominal_atomic_percent": {"B": 15.13, "N": 37.1, "O": 20.87, "Si": 26.9}, "how_its_cells_were_made": "The learned potential PET-MAD-S 1.6 cooled 6 melts of about 100 atoms (starting temperature 3900 to 4300 K) at 110 to 120 K/ps, with its pressure corrected to DFT's, to 45% of their starting temperature, and then to 300 K in a few ps. VASP, in r²SCAN+rVV10 without spin, then relaxed each glass's atoms and volume at 0 K. Springs kept the hot anions from pairing. So fast a quench leaves more disorder than a real glass has, and the composition may really crystallise or unmix.", "caution": "Some of these results are doubtful; see the notes after them.", "cell": "Number 4 of 6. One cell's values scatter about the glass's.", "atoms_in_the_cell": {"B": 16, "N": 38, "O": 21, "Si": 27}, "structure": {"method": "A learned potential's quench, last relaxed in r²SCAN+rVV10 by our DFT code.", "cubic_cell_side_angstrom": 10.579, "positions_angstrom": {"B": [[8.93, 8.88, 4.86], [10.02, 7.03, 8.56], [7.25, 5.54, 1.21], [7.87, 7.4, 5.49], [4.76, 9.18, 7.92], [1.43, 3.94, 3.95], [7.66, 7.81, 0.54], [10.48, 10.45, 3.46], [0.19, 10.05, 5.9], [7.78, 3.18, 0.75], [5.93, 4.07, 8.32], [6.36, 1.11, 1.31], [6.39, 4.86, 3.07], [0.66, 7.47, 1.4], [8.49, 8.98, 9.56], [6.03, 2.25, 9.74]], "N": [[8.23, 9.12, 0.42], [5.95, 5.12, 1.79], [0.67, 4.04, 1.0], [0.63, 7.31, 7.79], [10.01, 9.8, 4.7], [9.36, 5.75, 8.57], [6.77, 2.17, 0.39], [5.28, 7.82, 7.62], [0.14, 3.36, 3.72], [1.88, 5.13, 3.21], [4.66, 1.67, 9.55], [1.17, 0.23, 3.13], [8.6, 7.59, 4.23], [9.7, 8.28, 9.17], [1.57, 6.74, 0.83], [8.48, 1.97, 4.53], [4.52, 4.01, 8.19], [9.12, 4.06, 6.24], [4.09, 6.56, 4.94], [8.7, 2.88, 1.83], [7.86, 4.63, 0.27], [7.22, 7.19, 9.84], [2.47, 3.88, 9.47], [7.2, 4.68, 4.03], [7.99, 8.78, 6.0], [6.55, 5.35, 8.37], [10.08, 10.0, 7.16], [4.52, 6.25, 10.03], [2.65, 1.93, 7.41], [7.75, 6.87, 1.59], [10.19, 8.08, 2.03], [1.62, 10.19, 5.84], [4.16, 10.0, 6.87], [1.75, 10.01, 8.62], [3.14, 6.18, 7.58], [1.01, 4.53, 7.24], [9.33, 0.13, 2.52], [2.37, 3.85, 5.09]], "O": [[9.65, 5.47, 2.63], [3.65, 0.42, 4.4], [6.65, 3.29, 6.12], [5.25, 8.92, 4.46], [4.79, 9.51, 9.25], [6.84, 1.1, 2.58], [0.27, 10.0, 0.3], [7.78, 9.72, 8.66], [1.55, 6.5, 5.44], [3.41, 4.84, 1.27], [6.65, 2.99, 8.77], [5.5, 0.12, 0.95], [6.01, 0.83, 5.24], [1.29, 1.7, 10.19], [7.41, 6.25, 6.06], [4.43, 7.23, 2.26], [10.22, 3.3, 9.03], [0.39, 2.22, 6.05], [2.76, 8.64, 3.75], [7.87, 0.94, 6.92], [2.99, 10.47, 0.35]], "Si": [[9.63, 9.59, 1.31], [0.38, 8.99, 8.21], [4.18, 7.89, 3.74], [1.55, 0.12, 10.21], [1.5, 6.14, 7.02], [1.85, 5.23, 1.51], [8.38, 9.99, 7.16], [7.57, 4.63, 5.66], [3.54, 5.18, 9.0], [7.9, 5.59, 9.42], [9.82, 2.88, 5.11], [2.62, 5.55, 4.66], [4.45, 0.14, 10.31], [9.98, 4.34, 7.75], [2.53, 0.15, 7.2], [9.04, 6.96, 2.72], [4.56, 5.96, 1.19], [2.25, 10.18, 4.19], [1.7, 3.1, 6.49], [3.56, 2.69, 8.68], [10.02, 3.93, 2.23], [4.25, 6.93, 6.6], [5.81, 6.82, 8.98], [4.83, 10.33, 5.25], [8.39, 1.49, 2.87], [0.95, 3.28, 10.07], [7.21, 1.79, 5.71]]}}, "density": {"method": "The volume that VASP's r²SCAN+rVV10 gave after the learned potential's quench.", "known_error": "It was 4% from the measured density (root mean square) in 45 oxide glasses and dense films.", "g_per_cm3": 2.52}, "thermal_conductivity": {"method": "Calculated by the harmonic theory of Allen and Feldman, in r²SCAN+rVV10 without spin, by our plane-wave PAW DFT code. That relaxed the cell's atoms again at its volume, to 0.003 eV/Å, and found its force constants by perturbation theory, at 500 eV and Γ. They were interpolated to 4×4×4 wavevectors, with the long-ranged forces of the Born charges. A mode's diffusivity sums its couplings to the others by the heat flux, and we gave that sum's delta function a Gaussian's standard deviation of 1.9 meV, which is four spacings of the lower half of the modes. The modes have Bose–Einstein statistics, and the structure is frozen at every temperature. Anharmonicity, the long free paths of sound waves, any electrons' heat and a film's interfaces are left out.", "known_error": "It usually reads low, and it failed its check on films. For about 55 bulk oxide glasses at room temperature, it gave a median 0.8 of the measured value, and 0.65 to 1.1 for eight in ten. About a quarter of those were measured as diffusivities, which we multiplied by our own heat capacities. For 19 oxide and nitride films the median was 0.8 too, but that range was 0.5 to 1.6, and it predicted the changes between one laboratory's films no better than assuming none. In–Zn and In–Ga–Zn oxides read 0.45 to 0.75, and no oxide of Hf or Zr could be checked. Other temperatures are nearly unchecked, and the cold values can be much lower still, as Si₃N₄'s was at 100 K.", "at_300_k_w_per_m_k": 1.02, "along_x_y_and_z_at_300_k_w_per_m_k": [0.96, 1.01, 1.09], "by_temperature_w_per_m_k": {"100 K": 0.396, "150 K": 0.615, "200 K": 0.786, "250 K": 0.918, "300 K": 1.02, "400 K": 1.16, "500 K": 1.25, "600 K": 1.31}}, "dielectric_response": {"method": "Perturbation theory in r²SCAN+rVV10 by our DFT code, on a shifted 2×2×2 mesh, with the ions' part from the harmonic modes at Γ. One soft mode can dominate that part in a cell.", "known_error": "These weren't themselves checked against measurements. In 356 oxide cells both constants were a median 2% above those of a method in VASP, whose static constant erred by about 25% against measured oxides. That one was 1.6 to 1.8 times too high for five of nine films with much La or Zr, and only 0.4 to 0.6 of the four highest measured constants, those of Nb₂O₅, SrTa₂O₆, LaLuO₃ and a bismuth borate.", "electronic_dielectric_constant": 3.19, "static_dielectric_constant": 5.71, "mean_born_charges_e": {"B": 1.91, "N": -2.11, "O": -1.83, "Si": 3.27}}, "notes_on_the_results": {"caution": ["In this cell, as last relaxed in r²SCAN+rVV10 by our DFT code, boron has only two neighbours within 2 Å at 2 of 16 sites. The learned potential's fast quench often leaves such atoms, which a real glass needn't have. In r²SCAN+rVV10, cells with them typically have a harmonic mode at 1,800 to 2,100 cm⁻¹, which cells without them lack."]}, "run_times": ["r²SCAN+rVV10 relaxation, perturbation theory with a field and Allen–Feldman sums in our DFT code (102 atoms): 687 s on 16 vCPUs (Intel Xeon)."]}